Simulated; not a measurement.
{"formula": "SrZnO2", "space_group": "Pnma", "property": "point defect", "of": {"defect": "Sr vacancy"}, "method": {"name": "HSE06 supercell at one k-point, with the atoms relaxed from where r²SCAN left them after a search in PBEsol, and corrected for its size, with r²SCAN's changes of energy in a larger supercell of 192 atoms", "program": "VASP 6.6.1, with our DFT code for the band gap and the permittivities, and pydefect 0.10.1 for the correction", "known_error": "This sort of defect wasn't checked systematically, but donors' levels deeper than 0.1 eV were 0.3 eV from measured ones on average, and anion vacancies' 0.5 eV; those tests had no larger supercell and no relaxation in the hybrid."}, "notes": ["Charges from +2 to −2 were calculated, in a supercell of 96 atoms whose images lie 11.6 Å apart. There, at one mean-value k-point, away from Γ, VASP relaxed 32 defect structures with PBEsol, and then, with r²SCAN, the best at each charge that the defect held. A relaxation stops, often at its first step in the second functional, once it is predicted to gain under 4 meV more in the first or 8 meV in the second, and that gain is counted. One that runs out of steps may have up to 50 meV left. The size correction (after Kumagai and Oba) uses a static permittivity of 12.0 to 15.2 by axis.", "VASP then relaxed the perfect cell and four of the defect's structures in HSE06, on the same lattice. The perfect cell's atoms moved by up to 0.02 Å, which gained 0.03 eV, and the defect's structures were given the same moves beforehand. The valence-band top is the perfect cell's highest level, moved by r²SCAN's step from its k-point to the true top. The gap of 3.83 eV is HSE06's by our DFT code on r²SCAN's structure, less the 0.01 eV by which relaxing narrowed it at the cell's k-point.", "At a charge of 0 or above, the vacancy's holes can bond the anions around it in many ways. So further starting structures brought those anions together, or moved one towards the empty site. The most promising new structures, if any, were also relaxed in r²SCAN, and count where it finds them clearly lower. A still lower one isn't ruled out.", "Only the nearest neighbours are listed, so longer bonds may be left out.", "The remaining notes are on the crystal's structure and ground state.", "The gap in r²SCAN is typically 20 to 30% too narrow, by our tests."], "caution": "Some of these results are doubtful; see the notes after them.", "values": {"host_band_gap_eV": 3.83, "stable_charges": null, "transition_levels": [{"charges": "0/-2", "above_valence_band_eV": null, "below_conduction_band_eV": null}]}, "structure": {"cell": {"a": 5.818, "b": 3.337, "c": 11.331}, "sites": [["Sr", "4c", 0.1924, 0.25, 0.131], ["Zn", "4c", 0.2934, 0.25, 0.8688], ["O", "4c", 0.0489, 0.25, 0.7418], ["O", "4c", 0.2619, 0.25, 0.4585]], "relaxed_in": "r²SCAN", "starting_structure": "a measured one from the Crystallography Open Database"}, "ground_state": {"method": "r²SCAN", "program": "our DFT code", "energy_above_hull_meV_per_atom": 0, "magnetic_order": "none"}, "notes_on_the_results": {"notes": ["With r²SCAN, VASP also relaxed the states that are stable or nearly so in a larger supercell, of 192 atoms whose images lie 15.1 Å apart, and corrected them likewise. That changed their energies by +0.02 eV at 0 and −0.07 eV at −2. HSE06 wasn't run in that cell, and its energies at those charges are given the same changes.", "As the Fermi level rises through the gap, the defect's charge seems to go from 0 to −2. (0/−2) isn't settled: at a charge of −1, the search for a trapped hole found only one that has at most a quarter of its orbital on any one atom, and whose depth this method can't give. Such a carrier can still be a small polaron that one atom shares with its neighbours. By r²SCAN or r²SCAN+rVV10, with the self-interaction taken out, most that we examined had over two thirds of their orbital on seven atoms. Whatever that state's energy, the charges 0 and −2 cross 0.50 eV above the valence-band top and 3.33 eV below the conduction-band bottom. The charge of 0 may not be stable at all, since the state at a charge of −1 may lie lower. No positive state was found to be stable in the gap (though the crossing (+2/0) lies only 0.09 eV inside the valence band).", "Counting from the valence-band top, the study from r²SCAN's energies, in HSE06's gap of 3.84 eV on r²SCAN's structure, has (0/−2) unsettled at 0.43 eV. Not all of that study's levels are settled.", "At a charge of −2, its 7 nearest O (at first 2.57 to 2.69 Å away) move about 0.15 Å outwards, and its nearest Zn (at first 3.03 Å away) moves about 0.2 Å inwards. At a charge of 0, its 7 nearest O (at first 2.57 to 2.69 Å away) move by up to 0.3 Å outwards and 0.5 Å inwards, and its nearest Zn (at first 3.03 Å away) moves about 0.2 Å inwards, and two O have formed a bond of 1.50 Å.", "At a charge of +2 it can rearrange, but the best such structure that was found misses being stable by 0.17 eV where it comes nearest: one O atom nearby moves 1.8 Å, and then has 1 O at 1.48 Å, while 2 other O atoms move 0.9 to 1.0 Å towards the site, and 4 atoms have between them formed 2 O–O bonds of 1.48 Å.", "The defect's own relaxation in HSE06 gained 0.07 eV at +2, 0.04 eV at 0 and 0.01 eV at −2.", "These further numbers aren't settled. A state at a charge of −1 isn't counted, since a carrier is held only weakly or loosely, and a distortion that wasn't calculated might trap it. If it is counted, then by HSE06's own states, at +2, 0, −1 and −2, the metastable (−1/−2) lies 0.43 eV above the valence-band top, and the uncounted state at a charge of −1 misses being stable by 0.08 eV. The energy of a hole in a wide orbital depends on the cell. At its one k-point, the perfect crystal's highest filled level lies 0.12 eV below the valence-band top, and the hole gains up to 0.10 eV by exchange with itself.", "HSE06 often makes so wide a gap too narrow, by a few tenths of an eV or, in the widest, by over 2 eV, so levels may lie further from one edge or both than is given, and one just inside the true gap may be missed.", "The remaining notes are on the crystal's structure and ground state.", "Learned potentials relaxed some other structures of this formula and put them higher, and DFT didn't calculate them, so one may still be lower."]}, "run_times": {"this_property": ["Our DFT code, r²SCAN single point (16 atoms, 40 k-points): 11 s on 4 vCPUs (Intel Xeon 6975P-C).", "Our DFT code, HSE06 single point with band energies (16 atoms, 40 k-points, bands at 3 k-points): 47 s on 16 vCPUs (AMD EPYC 9R45).", "Our DFT code, r²SCAN single point with band energies (16 atoms, 135 k-points, bands at 4 k-points): 17 s on 4 vCPUs (Intel Xeon 6975P-C).", "Our DFT code, r²SCAN DFPT Γ-point phonons, permittivity and Born charges with their ground state (16 atoms, 64 k-points, further k-points of its own for the field's response): 5 s on one H100 GPU.", "pydefect, finite-size charge corrections, 35 runs: 2 to 5 s each on 4 vCPUs, summing to 95 s.", "Its runs, timed or not, include those on the perfect crystal, and the semilocal search for the defect's structures."]}}